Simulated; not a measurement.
{"formula": "Mg5Rh2AgBi2", "space_group": "P4/mbm", "property": "electric field gradients and quadrupole couplings", "method": {"name": "r²SCAN", "program": "dft", "known_error": "In our tests on 74 crystals, 83 quadrupole couplings of various elements lay typically 10% from the measured ones, and within 25% four times in five, though small ones can be far off."}, "notes": ["Spin–orbit coupling is left out, which can move the gradients at and beside Bi. In our tests it moved some heavy elements' by next to nothing, and Bi's in Bi₂Se₃ by over half."], "caution": "Some of these results are doubtful; see the notes after them.", "values": {"sites": null}, "structure": {"cell": {"a": 11.165, "c": 3.274}, "sites": [["Mg", "2c", 0, 0.5, 0.5], ["Mg", "8j", 0.0465, 0.2085, 0.5], ["Rh", "4g", 0.369, 0.869, 0], ["Ag", "2a", 0, 0, 0], ["Bi", "4g", 0.1888, 0.6888, 0]], "relaxed_in": "r²SCAN", "starting_structure": "a calculated one from the Alexandria database"}, "ground_state": {"method": "r²SCAN", "program": "dft", "energy_above_hull_meV_per_atom": 173, "magnetic_order": "none"}, "notes_on_the_results": {"notes": ["The gradients are for atoms at rest. Vzz is the tensor's principal value of largest size, in 10²¹ V/m², and η its asymmetry. C_Q is the size of eQVzz/h, for ²⁰⁹Bi, which has spin 9/2 and Q = −422 mb (arXiv:2503.19488). A site's number counts its element's sites in the structure's order. None is given as a value, since a gradient at Bi didn't settle.", "The gradient at Bi didn't settle, since its Vzz of about +11.59 changes by 3.53 on a coarser mesh of k-points.", "Vzz at other sites: Mg1 +3.26, Mg2 +2.06, Rh −5.85, Ag −6.00.", "At another element's site that isn't called unsure, a coarser mesh of k-points may change the gradient by up to a quarter, or by 0.04 × 10²¹ V/m² where it is small."]}, "run_times": {"this_property": ["r²SCAN single point with electric field gradients, 2 runs (20 atoms, 800 eV cutoff): 62 s (256 k-points) and 79 s (500 k-points) on 16 vCPUs (Intel Xeon)."]}}